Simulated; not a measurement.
{"formula": "EuIr3Ge7", "space_group": "R-3c", "property": "Mössbauer parameters", "of": {"nucleus": "151Eu"}, "method": {"name": "r²SCAN", "program": "dft", "known_error": "In our tests its isomer shifts missed 26 measured ones by 1.3 mm/s on average, of a range of 14."}, "notes": ["The parameters are for atoms at rest. Velocities are for the γ ray of 21.54 keV. The coupling is eQVzz, for the ground level's tabulated quadrupole moment Q of +903 mb (Stone, IAEA, INDC(NDS)-0833, 2021).", "The isomer shift is against EuF₃, from the density at the nucleus by a straight line that is fitted to the measured shifts of 26 sites. It spreads the shifts of Eu(II) about half as widely again as they are measured. For Eu(III) it has held only in oxides and a fluoride. Beside Cl and Br, r²SCAN left that ion partly divalent, and its shift 4 mm/s too low. We haven't compared this nucleus's calculated couplings with measured ones.", "Spin–orbit coupling is left out, which can move the gradients at and beside Eu and Ir. In our tests it moved some heavy elements' by next to nothing, and Bi's in Bi₂Se₃ by over half.", "The gradients are those of the magnetic state, whose order, uneven filling of the orbitals or slight distortion can give a site a gradient or an asymmetry that the structure's symmetry forbids.", "In a metal, Eu that is really trivalent or of intermediate valence can come out too nearly divalent, with a shift that is several mm/s too low.", "The remaining notes are on the crystal's structure and ground state.", "r²SCAN puts Eu's filled 4f levels too high, which narrows the gap of a compound of divalent Eu or closes it, and its volume can be 5% too small. It also binds trivalent Eu too weakly, by about 0.6 eV for each Eu atom beyond its usual error, in our test against measurement.", "r²SCAN can choose the wrong magnetic order in a metal."], "structure": {"cell": {"a": 7.914, "c": 20.798}, "sites": [["Eu", "6b", 0, 0, 0], ["Ir", "18e", 0.3168, 0, 0.25], ["Ge", "6a", 0, 0, 0.25], ["Ge", "36f", 0.014, 0.2082, 0.1361]], "relaxed_in": "r²SCAN", "starting_structure": "a calculated one from the Materials Project"}, "values": {"sites": {"Eu": {"isomer_shift_mm_per_s": -7.5, "quadrupole_coupling_mm_per_s": 4.66, "Vzz_1e21_V_per_m2": 3.71, "asymmetry": 0, "Vzz_axis": "along c"}}}, "ground_state": {"method": "r²SCAN", "program": "dft", "energy_above_hull_meV_per_atom": 0, "magnetic_order": "antiferromagnetic"}, "notes_on_the_results": {"notes": ["No hyperfine field is given, since in our tests at Eu and Gd its contact part was 3 to 8 times the whole measured field."]}, "run_times": {"this_property": ["r²SCAN single point with electric field gradients, 2 runs (22 atoms, spin-polarised): 3.3 min (320 k-points) and 4.2 min (8×8×8 k-mesh) on 16 vCPUs (AMD EPYC)."]}}